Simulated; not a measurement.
{"material": "amorphous Si₆₂Ge₂₉Ca₉ oxide", "family": "silicate glasses and oxynitrides", "design": {"base": "Si", "second": "Ca", "second_percent": 9, "third": "Ge", "third_percent": 29, "fourth": null, "fourth_percent": 0, "nitrogen": 0}, "nominal_atomic_percent": {"Ca": 3.09, "Ge": 9.97, "O": 65.64, "Si": 21.31}, "method": "One cell of this glass, which learned potentials quenched from the melt and DFT then relaxed. One cell's values scatter about the glass's. Springs kept the hot anions from pairing. So fast a quench leaves more disorder than a real glass has, and the composition may really crystallise or unmix. VASP then calculated the cells in r²SCAN+rVV10 at one k-point, without spin. A cell counts as relaxed if no force is over 0.15 eV/Å. A learned potential proposes how the ions follow a strain or a field, and directions in which it slides are pinned. That can leave one cell's modulus a fifth too high. The moduli are Voigt's averages, an upper bound. Neighbours are counted within 1.32 times the cation's usual distance to its three nearest anions, and their means are over the cations. The mean bond length averages each kind of bond's median. The formation energy is from the elements' crystals and molecules, whose runs had their own cutoff and k-meshes, with no correction. The electrons' responses are plain r²SCAN's. The spectrum is of independent electrons on a finer mesh, with the empty bands raised by HSE06's shift. Tauc's line is fitted where α is 30,000 to 200,000 per cm, and no gap is given where it ends well below the cells' lowest transitions. The index is at 633 nm, from ε∞ in a finite field, with that spectrum's dispersion.", "check_against_measurements": {"summary": "Against measurements on dense films and bulk glasses of oxides and oxynitrides, this method's mean error, and its root-mean-square error in a change, were: density 1% low and 5% (45 cases); Young's modulus 18% low and 21% (29 cases); index 1% high and 3% (34 cases); dielectric constant κ 3% low and 37% (76 cases); Tauc gap 13% low and 23% (31 cases, and 1 with no value). Over amorphous materials of all sorts, they were 1% high and 2% for 50 bond lengths, and 1% high and 13% for 53 coordination numbers. No formation energy or thermal conductivity was compared.", "properties": {"density": {"bar": "met", "least_change_taken_as_resolved": "12%"}, "Young's modulus": {"bar": "missed, with an error in a change of 21% (23% among films), against a bar of 11% and 64% for predicting no change", "least_change_taken_as_resolved": "26%"}, "refractive index": {"bar": "missed, with an error in a change of 4.1% among films, against a bar of 3.5% and 19% for predicting no change", "least_change_taken_as_resolved": "7%"}, "dielectric constant κ": {"bar": "missed, with an error in a change of 37% (45% among films), against a bar of 15% and 90% for predicting no change", "least_change_taken_as_resolved": "57%"}, "Tauc gap": {"bar": "missed, with an error in a change of 23%, against a bar of 9% and 39% for predicting no change", "least_change_taken_as_resolved": "26%"}, "mean bond length": {"bar": "missed, with an error in a change of 2.7% among films, against a bar of 2% and 22% for predicting no change", "least_change_taken_as_resolved": "4%"}, "mean coordination number": {"bar": "missed, with an error in a change of 13% (15% among films), against a bar of 10% and 69% for predicting no change", "least_change_taken_as_resolved": "17%"}}}, "atoms_in_the_cell": {"Ca": 3, "Ge": 10, "O": 65, "Si": 21}, "density_g_per_cm3": 2.806, "youngs_modulus_gpa": 58.599, "mean_coordination": 4.088, "mean_bond_length_angstrom": 1.744, "formation_energy_ev_per_atom": -2.619, "static_dielectric_constant": 5.022, "refractive_index": 1.551, "tauc_gap_ev": 5.481, "bulk_modulus_gpa": 37.584, "shear_modulus_gpa": 23.626, "electronic_dielectric_constant": 2.369, "hse06_gap_between_levels_at_gamma_ev": 4.11, "failures": [], "structure_from_the_learned_potential": {"cubic_cell_side_angstrom": 11.422, "positions_angstrom": {"Ca": [[6.208, 0.613, 11.391], [9.516, 7.5, 5.856], [1.433, 4.539, 10.347]], "Ge": [[3.661, 4.15, 3.276], [7.034, 6.507, 10.256], [1.956, 8.453, 5.996], [8.797, 9.692, 3.096], [7.53, 5.462, 7.351], [8.245, 9.33, 9.266], [3.332, 3.323, 8.005], [9.151, 8.148, 0.433], [0.811, 2.703, 6.276], [1.787, 8.18, 9.887]], "O": [[8.279, 9.238, 1.443], [8.199, 2.137, 1.548], [3.25, 7.552, 9.19], [7.11, 1.456, 8.1], [1.305, 6.695, 2.304], [2.779, 5.472, 4.038], [5.639, 0.207, 2.05], [2.382, 6.971, 6.81], [2.443, 3.291, 6.498], [5.002, 3.876, 4.347], [7.519, 3.378, 3.815], [3.074, 9.785, 6.256], [11.308, 5.306, 0.666], [1.843, 8.031, 4.349], [3.213, 5.037, 8.514], [5.005, 10.778, 4.585], [10.375, 10.51, 2.925], [6.285, 1.932, 5.639], [1.471, 7.028, 11.16], [9.703, 0.7, 8.488], [8.359, 6.627, 11.417], [0.46, 0.561, 10.061], [5.642, 6.068, 11.233], [4.809, 2.18, 10.891], [6.873, 4.409, 6.165], [4.946, 2.824, 7.699], [7.59, 10.816, 3.696], [4.9, 0.21, 7.077], [10.684, 7.827, 1.183], [0.268, 3.676, 2.719], [6.77, 4.236, 1.366], [2.756, 0.643, 11.286], [8.963, 8.314, 4.062], [4.24, 4.797, 1.751], [6.154, 6.527, 2.397], [7.048, 5.242, 9.007], [8.391, 1.855, 10.426], [0.361, 8.021, 8.896], [5.623, 9.163, 6.621], [4.93, 6.668, 7.316], [0.209, 8.594, 6.385], [5.874, 9.098, 2.837], [3.776, 7.553, 2.679], [9.265, 4.459, 2.205], [2.349, 3.227, 0.374], [0.723, 10.51, 0.832], [0.695, 1.952, 4.732], [2.609, 2.568, 9.374], [2.691, 2.716, 3.216], [7.082, 7.965, 9.294], [7.303, 7.065, 6.571], [9.94, 0.424, 0.72], [9.293, 5.563, 7.256], [0.249, 10.516, 8.001], [11.253, 4.584, 8.905], [0.594, 1.13, 2.33], [7.398, 10.721, 9.641], [9.432, 8.97, 7.806], [10.936, 3.853, 6.359], [9.569, 8.965, 10.378], [0.6, 1.6, 7.591], [9.043, 3.194, 8.186], [2.132, 9.816, 10.223], [10.435, 2.967, 0.384], [5.335, 7.328, 4.774]], "Si": [[5.785, 7.599, 6.291], [8.528, 1.774, 8.787], [11.1, 11.344, 1.761], [9.279, 1.835, 0.37], [3.231, 2.202, 10.962], [1.103, 2.373, 3.214], [5.677, 5.412, 1.315], [10.223, 4.268, 7.783], [0.452, 6.793, 0.987], [7.907, 3.567, 2.273], [6.401, 3.402, 4.977], [2.469, 6.914, 3.366], [5.318, 7.665, 3.176], [3.45, 6.537, 7.944], [6.0, 10.69, 3.245], [4.637, 10.36, 6.089], [10.686, 4.086, 1.536], [5.808, 1.564, 7.145], [11.312, 0.557, 8.557], [11.07, 9.058, 7.88], [1.517, 11.125, 10.974]]}}, "structure_relaxed_by_dft": {"cubic_cell_side_angstrom": 11.358, "positions_angstrom": {"Ca": [[6.125, 0.558, 11.301], [9.483, 7.4, 5.735], [1.495, 4.547, 10.328]], "Ge": [[3.636, 4.138, 3.312], [6.948, 6.466, 10.182], [1.94, 8.405, 5.979], [8.712, 9.64, 3.062], [7.504, 5.435, 7.325], [8.134, 9.282, 9.128], [3.321, 3.284, 7.989], [9.056, 8.155, 0.38], [0.808, 2.69, 6.248], [1.794, 8.146, 9.822]], "O": [[8.194, 9.271, 1.382], [8.189, 2.103, 1.592], [3.253, 7.516, 9.117], [7.116, 1.48, 8.014], [1.209, 6.715, 2.337], [2.716, 5.464, 4.019], [5.597, 0.248, 2.047], [2.344, 6.895, 6.76], [2.445, 3.264, 6.471], [4.94, 3.943, 4.447], [7.42, 3.398, 3.768], [3.043, 9.735, 6.312], [11.244, 5.294, 0.647], [1.936, 8.081, 4.306], [3.206, 4.996, 8.493], [4.929, 10.71, 4.573], [10.313, 10.427, 2.927], [6.216, 1.89, 5.571], [1.496, 7.017, 11.124], [9.658, 0.679, 8.484], [8.278, 6.615, 11.336], [0.502, 0.554, 10.022], [5.545, 6.046, 11.158], [4.821, 2.214, 10.849], [6.921, 4.304, 6.178], [4.94, 2.812, 7.667], [7.519, 10.75, 3.722], [4.88, 0.201, 7.079], [10.594, 7.832, 1.118], [0.304, 3.652, 2.686], [6.776, 4.221, 1.279], [2.799, 0.629, 11.275], [8.86, 8.21, 3.958], [4.244, 4.73, 1.78], [6.148, 6.488, 2.365], [6.992, 5.177, 8.966], [8.315, 1.813, 10.398], [0.346, 7.961, 8.859], [5.604, 9.098, 6.581], [4.906, 6.591, 7.239], [0.182, 8.508, 6.331], [5.806, 9.069, 2.786], [3.748, 7.466, 2.564], [9.232, 4.446, 2.21], [2.343, 3.205, 0.434], [0.755, 10.404, 0.834], [0.667, 1.932, 4.708], [2.601, 2.536, 9.365], [2.705, 2.676, 3.254], [6.991, 7.893, 9.171], [7.269, 6.992, 6.457], [9.904, 0.382, 0.709], [9.268, 5.577, 7.28], [0.234, 10.426, 7.957], [11.282, 4.614, 8.868], [0.612, 1.094, 2.316], [7.25, 10.655, 9.515], [9.338, 8.894, 7.701], [10.878, 3.854, 6.342], [9.465, 8.971, 10.257], [0.61, 1.581, 7.56], [9.059, 3.203, 8.23], [2.181, 9.78, 10.134], [10.378, 2.938, 0.376], [5.244, 7.298, 4.711]], "Si": [[5.747, 7.538, 6.218], [8.499, 1.776, 8.763], [11.059, 11.237, 1.757], [9.23, 1.792, 0.385], [3.244, 2.198, 10.951], [1.116, 2.34, 3.196], [5.649, 5.369, 1.291], [10.211, 4.286, 7.787], [0.425, 6.791, 0.974], [7.868, 3.558, 2.244], [6.353, 3.385, 4.969], [2.443, 6.905, 3.325], [5.273, 7.624, 3.109], [3.432, 6.48, 7.885], [5.931, 10.651, 3.24], [4.598, 10.296, 6.089], [10.642, 4.066, 1.517], [5.789, 1.551, 7.102], [11.266, 0.532, 8.527], [10.972, 8.974, 7.826], [1.558, 11.056, 10.932]]}}, "run_times": ["melt and quench on the learned potential PET-MAD-S 1.6 (with VASP's single points, to correct its pressure), 6 runs (99 to 102 atoms): 7,404 to 17,343 s each on 4 vCPUs (AMD EPYC).", "r²SCAN+rVV10 relaxation in VASP, 6 runs (99 to 102 atoms): 667 to 1,685 s each on 16 vCPUs (AMD EPYC, Intel Xeon).", "r²SCAN response to a field in VASP, 4 runs (99 to 102 atoms): 1,419 to 3,426 s each on 16 vCPUs (AMD EPYC, Intel Xeon).", "r²SCAN+rVV10 force constants in VASP, 4 runs (99 to 102 atoms): 1,470 to 1,972 s each on 16 vCPUs (AMD EPYC).", "r²SCAN+rVV10 elastic constants in VASP, 6 runs (99 to 102 atoms): 1,557 to 3,550 s each on 16 vCPUs (AMD EPYC, Intel Xeon).", "HSE06 levels in VASP, 4 runs (99 to 102 atoms): 158 to 360 s each on 16 vCPUs (AMD EPYC).", "r²SCAN optical spectrum in VASP, 4 runs (99 to 102 atoms): 928 to 1,260 s each on 16 vCPUs (AMD EPYC).", "r²SCAN response to a field in VASP (again, by damped steps, as the Born charges had missed their sum rule) (99 atoms): 3,709 s on 16 vCPUs (AMD EPYC)."]}